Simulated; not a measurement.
{"formula": "K2AuBi", "space_group": "Cmcm", "property": "relaxed structure and formation energy", "method": {"name": "r²SCAN+rVV10", "program": "dft", "known_error": "On compounds with a large volume per atom in our tests, it missed measured formation enthalpies by 0.06 eV per atom and volumes by 1.7% on average. Its competing phases and elements may have used one too. Put on one zero, their energies agreed within 0.13 meV per atom in nine of ten, but about one magnetic run in fifty ended in another state."}, "notes": ["A learned potential took the relaxation's first steps, and DFT finished it. No distortion of lower symmetry was looked for, except any that an order of spins or orbitals brings, so the crystal may be unstable against one.", "The values with spin–orbit coupling rest on a further run, with no atom moved. All the others leave it out. In our tests on four compounds of Pb, formation energies lay 0.12 eV per atom below measured enthalpies on average without the coupling, and 0.03 below with it.", "The hull is built from a list of measured and predicted phases of these elements, in the same method. Most of those were relaxed by a learned potential and then loosely by DFT, which in a few left the potential's cell as it was.", "In our tests the cohesive energies of 22 transition metals missed by 0.4 eV per atom on average, and a compound carries its elements' errors in proportion.", "Without spin–orbit coupling, which lowers free atoms of Tl, Pb, Bi and Po, the cohesive energy is too high.", "The formation energy is relative to bcc K, fcc Au and rhombohedral Bi.", "With spin–orbit coupling a gap in r²SCAN+rVV10 is usually too narrow, so it needn't be nearer the real one than the gap without."], "caution": "Some of these results are doubtful; see the notes after them.", "structure": {"cell": {"a": 10.576, "b": 7.872, "c": 6.583}, "sites": [["K", "8g", 0.1702, 0.3214, 0.25], ["Au", "4a", 0, 0, 0], ["Bi", "4c", 0, 0.721, 0.25]], "relaxed_in": "r²SCAN+rVV10", "before_relaxation": {"source": "a calculated one from the Materials Project", "space_group": "Cmcm", "cell": {"a": 10.69, "b": 7.93, "c": 6.708}, "sites": [["K", "8g", 0.17, 0.3222, 0.25], ["Au", "4a", 0, 0, 0], ["Bi", "4c", 0, 0.7251, 0.25]]}}, "values": {"formation_energy_eV_per_atom": -0.488, "energy_above_hull_meV_per_atom": 0, "cohesive_energy_eV_per_atom": 2.54, "band_gap_eV": 1.21, "gap_is_direct": false, "least_direct_gap_eV": 1.31, "density_g_per_cm3": 5.87, "volume_Å3_per_atom": 34.25, "magnetic_order": "none", "formation_energy_with_spin_orbit_eV_per_atom": -0.466, "band_gap_with_spin_orbit_eV": 1.08, "least_direct_gap_with_spin_orbit_eV": 1.24, "dimensions_of_bonding": 3, "is_polar": false, "nearest_neighbours_Å": {"Au–Bi": 2.74, "K–Au": 3.51}, "neighbours": {"K": "4 Au (2 at 3.51 and 2 at 4.10 Å), 4 Bi (1 at 3.58, 1 at 3.62 and 2 at 3.77 Å) and 7 K at 3.60 to 4.33 Å", "Au": "2 Bi at 2.74 Å (180° apart), 2 Au at 3.29 Å and 8 K (4 at 3.51 and 4 at 4.10 Å)", "Bi": "2 Au at 2.74 Å (74° apart) and 8 K (2 at 3.58, 2 at 3.62 and 4 at 3.77 Å)"}, "lowest_mixture_of_other_formulas": [{"formula": "K5AuBi2", "space_group": "C2/c", "share_of_atoms": 0.5, "formation_energy_eV_per_atom": -0.524, "structure_is_by_analogy": true}, {"formula": "K3Au3Bi2", "space_group": "R-3m", "share_of_atoms": 0.5, "formation_energy_eV_per_atom": -0.408, "structure_is_by_analogy": true}], "energy_above_that_mixture_meV_per_atom": -23}, "notes_on_the_results": {"notes": ["Learned potentials relaxed some other structures of this formula and put them higher, and DFT didn't calculate them. The nearest is in space group F-43m, and is estimated to lie about 210 meV per atom higher.", "The relaxed crystal is itself among the listed phases, one from the Materials Project, and the Materials Project or the COD lists a sample in its space group.", "No moments survive from a start with parallel spins.", "The band gap is indirect, from the zone-boundary point k = (1, 0, 0) to Γ. The least direct gap lies at Γ. Here k is in the reciprocal axes of the conventional cell.", "Spin–orbit coupling narrows the gap in r²SCAN+rVV10 little, if at all. In our tests on such compounds of Pb, Bi or Po, that gap was typically 20 to 30% narrower than HSE06's, which may itself be too wide."]}, "run_times": {"relaxation_and_ground_state": ["r²SCAN+rVV10 single point, 3 runs (8 atoms): from 7 s (3×3×3 k-mesh) to 14 s (144 k-points) on 4 vCPUs (AMD EPYC), summing to 31 s.", "r²SCAN+rVV10 relaxation (8 atoms, 36 k-points, 7 steps): 15 s on 4 vCPUs (AMD EPYC).", "r²SCAN+rVV10 single point with band energies, 2 runs (8 atoms, 36 k-points): 12 s (bands at 53 k-points) and 13 s (bands at 30 k-points) on 4 vCPUs (AMD EPYC).", "r²SCAN+rVV10+SOC single point with band energies, 2 runs (8 atoms, 3×3×3 k-mesh): 7 s (bands at 11 k-points) and 12 s (with a search for the band edges over many further k-points) on 16 vCPUs (AMD EPYC).", "Together these used 9.8 vCPU-minutes."]}}